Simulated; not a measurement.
{"formula": "C11H23FeN2SSi2", "space_group": "P-1", "property": "electric field gradients and quadrupole couplings", "method": {"name": "r²SCAN+rVV10", "program": "dft", "known_error": "In our tests on 74 crystals, none a known magnet or with a U, 83 quadrupole couplings lay typically 10% from the measured ones, but small ones can be far off, and in four salts with nearly degenerate d orbitals Fe's Mössbauer splittings were mostly 1.6 to 3 times too large."}, "notes": ["The gradients are for atoms at rest. Vzz is the tensor's principal value of largest size. A coupling is the size of eQVzz/h, for the isotope's tabulated quadrupole moment Q (Stone, IAEA, INDC(NDS)-0833, 2021). A site's number counts its element's sites in the structure's order.", "The gradients are those of the magnetic state, whose order, uneven filling of the orbitals or slight distortion can give a site a gradient or an asymmetry that the structure's symmetry forbids. Where it makes a site's atoms differ, the largest is given. An NQR line leaves out the hyperfine field of that order, which would split it.", "Our tests had no ²H, and no ¹⁴N in a molecule. Where water or a CH₃, NH₃ or NH₄ group turns, a measured coupling is an average, and can be far smaller.", "The remaining notes are on the crystal's structure and ground state.", "Without a U, the gap in r²SCAN+rVV10 of a compound with moments on an open d shell can be several times too narrow.", "r²SCAN+rVV10 can choose the wrong magnetic order, or give one to a crystal that really has none."], "caution": "Some of these results are doubtful; see the notes after them.", "structure": {"cell": {"a": 8.963, "b": 9.086, "c": 11.235, "alpha": 106.25, "beta": 95.13, "gamma": 115.11}, "sites": [["N", "2i", 0.2128, 0.1801, 0.2813], ["N", "2i", 0.2503, 0.3706, 0.0816], ["H", "2i", 0.0469, 0.5095, 0.4171], ["H", "2i", 0.0119, 0.6176, 0.747], ["H", "2i", 0.0803, 0.0012, 0.5818], ["H", "2i", 0.0638, 0.2998, 0.9247], ["H", "2i", 0.1122, 0.8155, 0.3083], ["H", "2i", 0.1538, 0.845, 0.5453], ["H", "2i", 0.1776, 0.9645, 0.7068], ["H", "2i", 0.2022, 0.5343, 0.3288], ["H", "2i", 0.1834, 0.4472, 0.6119], ["H", "2i", 0.1835, 0.7874, 0.1651], ["H", "2i", 0.2078, 0.5802, 0.8882], ["H", "2i", 0.2516, 0.2892, 0.6015], ["H", "2i", 0.3037, 0.804, 0.3054], ["H", "2i", 0.3752, 0.4772, 0.5674], ["H", "2i", 0.3837, 0.1303, 0.5448], ["H", "2i", 0.3948, 0.8997, 0.7504], ["H", "2i", 0.3878, 0.2538, 0.7893], ["H", "2i", 0.4473, 0.4609, 0.2365], ["H", "2i", 0.4129, 0.7187, 0.762], ["H", "2i", 0.4373, 0.8578, 0.514], ["H", "2i", 0.4619, 0.0747, 0.1176], ["H", "2i", 0.4905, 0.8085, 0.034], ["H", "2i", 0.4732, 0.6759, 0.474], ["Fe", "2i", 0.1188, 0.1307, 0.1061], ["Si", "2i", 0.1178, 0.2688, 0.3871], ["Si", "2i", 0.346, 0.0943, 0.3121], ["C", "2i", 0.0857, 0.4387, 0.3413], ["C", "2i", 0.0936, 0.9016, 0.6113], ["C", "2i", 0.1849, 0.4031, 0.9858], ["C", "2i", 0.2242, 0.8528, 0.2686], ["C", "2i", 0.2456, 0.38, 0.5575], ["C", "2i", 0.2663, 0.5588, 0.9658], ["C", "2i", 0.4006, 0.4931, 0.1602], ["C", "2i", 0.4225, 0.6854, 0.047], ["C", "2i", 0.464, 0.1828, 0.4839], ["C", "2i", 0.4906, 0.6514, 0.1455], ["C", "2i", 0.4851, 0.8576, 0.7799], ["S", "2i", 0.152, 0.9419, 0.9539]], "relaxed_in": "r²SCAN+rVV10", "starting_structure": "a measured one from the Crystallography Open Database"}, "values": {"sites": {"N1": {"Vzz_1e21_V_per_m2": -2.21, "asymmetry": 0.54, "Vzz_axis": "at 82° to its shortest bond (to Si)", "isotope": "14N", "quadrupole_coupling_size_MHz": 1.09, "highest_NQR_line_MHz": 0.966}, "N2": {"Vzz_1e21_V_per_m2": -6.21, "asymmetry": 0.15, "Vzz_axis": "at 59° to its shortest bond (to C)", "isotope": "14N", "quadrupole_coupling_size_MHz": 3.07, "highest_NQR_line_MHz": 2.42}, "H1": {"Vzz_1e21_V_per_m2": 2.89, "asymmetry": 0.02, "isotope": "2H", "quadrupole_coupling_size_MHz": 0.2, "highest_NQR_line_MHz": 0.151}, "H2": {"Vzz_1e21_V_per_m2": 2.87, "asymmetry": 0.03, "isotope": "2H", "quadrupole_coupling_size_MHz": 0.198, "highest_NQR_line_MHz": 0.15}, "H3": {"Vzz_1e21_V_per_m2": 2.88, "asymmetry": 0.03, "isotope": "2H", "quadrupole_coupling_size_MHz": 0.199, "highest_NQR_line_MHz": 0.151}, "H4": {"Vzz_1e21_V_per_m2": 2.79, "asymmetry": 0.08, "isotope": "2H", "quadrupole_coupling_size_MHz": 0.193, "highest_NQR_line_MHz": 0.148}, "H5": {"Vzz_1e21_V_per_m2": 2.86, "asymmetry": 0.04, "isotope": "2H", "quadrupole_coupling_size_MHz": 0.198, "highest_NQR_line_MHz": 0.15}, "H6": {"Vzz_1e21_V_per_m2": 2.85, "asymmetry": 0.03, "isotope": "2H", "quadrupole_coupling_size_MHz": 0.197, "highest_NQR_line_MHz": 0.149}, "H7": {"Vzz_1e21_V_per_m2": 2.85, "asymmetry": 0.04, "isotope": "2H", "quadrupole_coupling_size_MHz": 0.197, "highest_NQR_line_MHz": 0.149}, "H8": {"Vzz_1e21_V_per_m2": 2.9, "asymmetry": 0.03, "isotope": "2H", "quadrupole_coupling_size_MHz": 0.2, "highest_NQR_line_MHz": 0.152}, "H9": {"Vzz_1e21_V_per_m2": 2.84, "asymmetry": 0.02, "isotope": "2H", "quadrupole_coupling_size_MHz": 0.196, "highest_NQR_line_MHz": 0.148}, "H10": {"Vzz_1e21_V_per_m2": 2.87, "asymmetry": 0.05, "isotope": "2H", "quadrupole_coupling_size_MHz": 0.199, "highest_NQR_line_MHz": 0.152}, "H11": {"Vzz_1e21_V_per_m2": 2.87, "asymmetry": 0.06, "isotope": "2H", "quadrupole_coupling_size_MHz": 0.198, "highest_NQR_line_MHz": 0.152}, "H12": {"Vzz_1e21_V_per_m2": 2.92, "asymmetry": 0.03, "isotope": "2H", "quadrupole_coupling_size_MHz": 0.202, "highest_NQR_line_MHz": 0.153}, "H13": {"Vzz_1e21_V_per_m2": 2.86, "asymmetry": 0.03, "isotope": "2H", "quadrupole_coupling_size_MHz": 0.198, "highest_NQR_line_MHz": 0.15}, "H14": {"Vzz_1e21_V_per_m2": 2.89, "asymmetry": 0.03, "isotope": "2H", "quadrupole_coupling_size_MHz": 0.2, "highest_NQR_line_MHz": 0.151}, "H15": {"Vzz_1e21_V_per_m2": 2.87, "asymmetry": 0.04, "isotope": "2H", "quadrupole_coupling_size_MHz": 0.199, "highest_NQR_line_MHz": 0.151}, "H16": {"Vzz_1e21_V_per_m2": 2.86, "asymmetry": 0.03, "isotope": "2H", "quadrupole_coupling_size_MHz": 0.197, "highest_NQR_line_MHz": 0.15}, "H17": {"Vzz_1e21_V_per_m2": 2.87, "asymmetry": 0.06, "isotope": "2H", "quadrupole_coupling_size_MHz": 0.199, "highest_NQR_line_MHz": 0.152}, "H18": {"Vzz_1e21_V_per_m2": 2.79, "asymmetry": 0.06, "isotope": "2H", "quadrupole_coupling_size_MHz": 0.193, "highest_NQR_line_MHz": 0.148}, "H19": {"Vzz_1e21_V_per_m2": 2.89, "asymmetry": 0.03, "isotope": "2H", "quadrupole_coupling_size_MHz": 0.2, "highest_NQR_line_MHz": 0.151}, "H20": {"Vzz_1e21_V_per_m2": 2.85, "asymmetry": 0.02, "isotope": "2H", "quadrupole_coupling_size_MHz": 0.197, "highest_NQR_line_MHz": 0.149}, "H21": {"Vzz_1e21_V_per_m2": 2.88, "asymmetry": 0.04, "isotope": "2H", "quadrupole_coupling_size_MHz": 0.199, "highest_NQR_line_MHz": 0.151}, "H22": {"Vzz_1e21_V_per_m2": 2.82, "asymmetry": 0.03, "isotope": "2H", "quadrupole_coupling_size_MHz": 0.195, "highest_NQR_line_MHz": 0.148}, "H23": {"Vzz_1e21_V_per_m2": 2.93, "asymmetry": 0.03, "isotope": "2H", "quadrupole_coupling_size_MHz": 0.202, "highest_NQR_line_MHz": 0.153}, "Fe": {"Vzz_1e21_V_per_m2": -7.06, "asymmetry": 0.48}, "Si1": {"Vzz_1e21_V_per_m2": 1.51, "asymmetry": 0.54}, "Si2": {"Vzz_1e21_V_per_m2": 1.67, "asymmetry": 0.47}, "C1": {"Vzz_1e21_V_per_m2": -1.16, "asymmetry": 0.15}, "C2": {"Vzz_1e21_V_per_m2": -1.29, "asymmetry": 0.23}, "C3": {"Vzz_1e21_V_per_m2": 3.06, "asymmetry": 0.91}, "C4": {"Vzz_1e21_V_per_m2": -1.29, "asymmetry": 0.13}, "C5": {"Vzz_1e21_V_per_m2": -1.21, "asymmetry": 0.13}, "C6": {"Vzz_1e21_V_per_m2": 3.04, "asymmetry": 0.05}, "C7": {"Vzz_1e21_V_per_m2": 3.07, "asymmetry": 0.87}, "C8": {"Vzz_1e21_V_per_m2": 4.16, "asymmetry": 0.02}, "C9": {"Vzz_1e21_V_per_m2": -1.19, "asymmetry": 0.04}, "C10": {"Vzz_1e21_V_per_m2": 3.0, "asymmetry": 0.08}, "C11": {"Vzz_1e21_V_per_m2": -1.19, "asymmetry": 0.21}, "S": {"Vzz_1e21_V_per_m2": -2.01, "asymmetry": 0.48, "isotope": "33S", "quadrupole_coupling_size_MHz": 3.37, "highest_NQR_line_MHz": 1.75}}}, "ground_state": {"method": "r²SCAN+rVV10", "program": "dft", "energy_above_hull_meV_per_atom": 138, "magnetic_order": "antiferromagnetic"}, "notes_on_the_results": {"notes": ["By Löwdin's projections, N1's p orbital along the axis of Vzz holds 1.62 electrons, and the two across it 1.48 each on average; N2's p orbital along the axis of Vzz holds 1.55 electrons, and the two across it 1.20 each on average. These counts move charge from anions to cations, so they compare only between sites with like neighbours, and to about 0.03 electron. In our tests such counts followed large changes of a gradient, but not always those of about 10%.", "Where the asymmetry is near 1, Vzz's sign and axis say little.", "The remaining notes are on the crystal's structure and ground state.", "Its volume ends 6% smaller than in the measured structure from which it began. The calculation leaves out thermal and zero-point expansion."]}, "run_times": {"this_property": ["r²SCAN+rVV10 single point with electric field gradients (80 atoms, 60 k-points, spin-polarised): 3.8 min on 16 vCPUs (Intel Xeon).", "r²SCAN+rVV10 single point (80 atoms, 60 k-points, spin-polarised): 6.0 min on 16 vCPUs (Intel Xeon).", "Together these used 2.6 vCPU-hours."]}}